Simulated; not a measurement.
{"formula": "MgHg2Se2S", "space_group": "Cmc2_1", "property": "lattice thermal conductivity", "of": {"temperature_K": 300}, "method": {"name": "the phonons' Boltzmann equation with three-phonon, four-phonon and isotope scattering, and wave-like tunnelling between branches, on forces from r²SCAN+rVV10", "program": "The DFT code, phono3py 4.13 and FourPhonon 1.3, with our own scripts for the force constants", "known_error": "In our tests near 300 K, some in PBEsol, crystals that were too anharmonic for this method or had imaginary modes came out at 0.3 to 4 times the measured value."}, "notes": ["Mg and Hg are ordered here on sites with like surroundings, over which a real sample may mix them at random. The conductivity is the ordered model's. Scattering by disorder is left out, so the disordered alloy's may be several times lower, above all where it mixes unlike masses.", "Wavevectors q are in the reciprocal axes of the conventional cell.", "The values leave out spin–orbit coupling.", "The remaining notes are on the crystal's structure and ground state.", "Without spin–orbit coupling, a narrow gap in r²SCAN+rVV10 of a compound of Sb, Te, Hg or Tl can be too wide as well as too narrow."], "caution": "Some of these results are doubtful; see the notes after them.", "values": {"conductivity_W_per_m_K": null}, "structure": {"cell": {"a": 12.689, "b": 7.304, "c": 6.915}, "sites": [["Mg", "4a", 0, 0.1529, 0], ["Hg", "8b", 0.1619, 0.3232, 0.4789], ["Se", "8b", 0.1591, 0.3288, 0.8652], ["S", "4a", 0, 0.1498, 0.3524]], "relaxed_in": "r²SCAN+rVV10", "starting_structure": "a calculated one from the Alexandria database"}, "ground_state": {"method": "r²SCAN+rVV10", "program": "dft", "energy_above_hull_meV_per_atom": 85, "magnetic_order": "none"}, "notes_on_the_results": {"notes": ["The conductivity isn't settled, since at 300 K the calculated widths of its phonons are on average 8.2% of their frequencies, and we trust this perturbation theory only up to 8%. Without four-phonon scattering, whose calculated rates are unsure once they are so high, the mean width would be 4.8%. The fitted force constants give no imaginary phonon.", "The solution itself came to 0.46 W/(m K), as a mean over directions. That and the figures below may be far off, and count as no values. In our tests, crystals that were too anharmonic mostly came out at 0.4 to 0.9 times their measured conductivities, but CuI at 4 times. The force constants were fitted to the forces in 118 randomly displaced supercells, with Born charges found by perturbation theory with r²SCAN.", "By direction, the solution came to 0.41 W/(m K) along a, 0.44 along b and 0.54 along c.", "The heat capacity is 1.46 MJ/(m³ K). In displacements as large as classical thermal motion's, the cubic forces are 27% of the harmonic ones. The strongest bonds set that figure, which says little of a loosely held atom. Over all the modes, most of which carry little heat, the phonons' widths are on average 8.2% of their frequencies, and would be 4.8% without four-phonon scattering. Four-phonon collisions make 40% of the scattering of those that carry the heat.", "Half of the heat is carried by phonons below 17 cm⁻¹, and nine tenths below 153, in a spectrum that reaches 376 and whose widest gap runs from 197 to 218. Half is carried by free paths of over 12 nm, in modes that hold 0.37% of the heat capacity. Half is carried by phonons that are faster than 1.2 km/s, and half by those that live longer than 7.9 ps. These medians follow whichever modes still carry the heat, so more scattering can raise them.", "By frequency, in steps of 50 cm⁻¹ from zero, the shares of the heat are 69, 13, 7, 4, 1 and 2%, with 3% above 300. By branch, counted from the lowest at each wavevector, the first 6 carry 29, 22, 5, 1, 3 and 1%, and the other 30 together 39%.", "These are the 8 modes with the largest shares of the heat on this mesh of 810 wavevectors, each with its number of equivalent wavevectors, its frequency, speed and lifetime, and their joint share: branch 1 at q = (1/5, 0, 0), ×2, 7 cm⁻¹, 1.5 km/s, 150 ps, 5.7%; branch 1 at q = (0, 1/9, 0), ×2, 7 cm⁻¹, 1.4 km/s, 140 ps, 4.5%; branch 2 at q = (0, 1/9, 1/9), ×4, 12 cm⁻¹, 1.8 km/s, 37 ps, 3.4%; branch 2 at q = (0, 0, 1/9), ×2, 7 cm⁻¹, 1.2 km/s, 120 ps, 3.2%; branch 1 at q = (1/5, 1/9, 1/9), ×8, 12 cm⁻¹, 1.2 km/s, 39 ps, 2.9%; branch 1 at q = (0, 1/9, 1/9), ×4, 10 cm⁻¹, 1.3 km/s, 62 ps, 2.9%; branch 1 at q = (1/5, 1/9, 0), ×4, 9 cm⁻¹, 1.3 km/s, 57 ps, 2.8%; branch 1 at q = (1/5, 0, 1/9), ×4, 10 cm⁻¹, 1.2 km/s, 59 ps, 2.8%. The modes nearest Γ also stand for the longer waves that the mesh misses, so their shares, and those of the lowest frequencies, depend on the mesh. The four-phonon rates are sampled at random, so the lifetime and share of a mode that is scattered mostly that way can be far off.", "It would be 80% higher without four-phonon scattering, 1% higher with one isotope of each element, and the same by relaxation times. Tunnelling between modes gives 26% of it, or 0.12 W/(m K), which is left out of the shares of the heat above. Our own correction for the longest sound waves, which phono3py's mesh samples poorly, gives 13% of the conductivity. In grains of 100 nm, whose walls scatter every phonon, it is 0.37 W/(m K), or 80% as much. Of the heat in those grains, tunnelling aside, half is carried below 33 cm⁻¹ and nine tenths below 184, and the lowest three branches carry 42%. With the bulk crystal's tunnelling, the conductivity within such a grain is 0.32 W/(m K) along a, 0.35 along b and 0.45 along c. Tunnelling isn't calculated again for the mean values without four-phonon scattering, with one isotope of each element and in grains, but is held at 0.12 W/(m K).", "By the fitted force constants, the lowest optical mode at Γ is 21 cm⁻¹, moving the atoms mostly along b, with 83% of its kinetic energy on Hg and 16% on Se; and the lowest mode of the waves that double the cell, at q = (0, 0, 1/2), is 16 cm⁻¹, with 84% of its kinetic energy on Hg and 16% on Se. Under 40 cm⁻¹ the fit can be off by tens of cm⁻¹, and can hide a weak instability.", "At 300 K its phonons are strongly damped. Heat then also shifts their frequencies, which is left out, and can change the value by a third or more.", "A separate calculation of its harmonic spectrum, by frozen waves, found no imaginary mode at its own wavevectors."]}, "run_times": {"this_property": ["Drawing of randomly displaced supercells: 1 s on 4 vCPUs (Intel Xeon).", "r²SCAN+rVV10 single point, 122 runs: from 12 s (36 atoms, 2×2×2 k-mesh) to 75 s (60 atoms, 6 k-points) on 16 vCPUs (AMD EPYC), summing to 52 min.", "r²SCAN DFPT permittivity and Born charges with their ground state (12 atoms, 120 k-points, further k-points of its own for the field's response): 6 s on one H100 GPU.", "phono3py and FourPhonon, phonon Boltzmann transport with three-phonon scattering and randomly sampled four-phonon processes, after a fit of force constants to given forces (12 atoms, 810 three-phonon q-points): 3.9 min on 16 vCPUs (Intel Xeon).", "Together these used 15 vCPU-hours and 6 s of an H100."]}}